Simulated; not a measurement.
{"formula": "TiRuRhAl", "space_group": "F-43m", "property": "spin–orbit splittings at the band edges", "method": {"name": "r²SCAN with spin–orbit coupling", "program": "dft", "known_error": "In our tests on 11 semiconductors with no atom heavier than tellurium, r²SCAN's split-off energies were typically 5% under the measured ones (in Carrier and Wei, arXiv:cond-mat/0403409), while its gaps are usually too narrow, and its spin splittings have had only one test against measurement (Sakano et al., arXiv:1205.3005)."}, "notes": ["The bands, and so the gap, were made self-consistent with spin–orbit coupling, with no atom moved.", "The remaining notes are on the crystal's structure and ground state.", "In an intermetallic compound, boride, carbide or silicide of a transition metal, the gap in r²SCAN can be too wide as well as too narrow."], "structure": {"cell": {"a": 6.048}, "sites": [["Ti", "4a", 0, 0, 0], ["Ru", "4c", 0.25, 0.25, 0.25], ["Rh", "4d", 0.75, 0.75, 0.75], ["Al", "4b", 0.5, 0.5, 0.5]], "relaxed_in": "r²SCAN", "starting_structure": "a calculated one from the Alexandria database"}, "values": {"r²SCAN_gap_without_the_coupling_eV": 0.08, "r²SCAN_gap_with_the_coupling_eV": 0.0}, "ground_state": {"method": "r²SCAN", "program": "dft", "energy_above_hull_meV_per_atom": 0, "magnetic_order": "none"}, "notes_on_the_results": {"notes": ["With the coupling any gap is under 0.05 eV in this functional, so there are no band edges to tell of.", "HSE06 with the coupling keeps a gap, of 0.45 eV."]}, "run_times": {"this_property": ["r²SCAN+SOC single point with band energies (4 atoms, 8×8×8 k-mesh, with a search for the band edges over many further k-points): 16 s on 4 vCPUs (AMD EPYC)."]}}